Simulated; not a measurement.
{"formula": "C12H10CdN2O8", "space_group": "P2/c", "property": "refractive index and optical absorption", "method": {"name": "r²SCAN+rVV10 by independent particles, moved to HSE06's gap, without excitons, local fields, phonons or spin–orbit coupling", "program": "dft", "known_error": "In our tests on 54 crystals with direct gaps over 1.2 eV, it missed the refractive index measured below the gap by 3% on average, while Abbe numbers were about a quarter too high, and absorption near the edge was often only half the measured."}, "notes": ["Local fields would lower the index and the absorption most for light polarised perpendicular to its chains.", "The onsets share the error of HSE06's gap. In our tests on 150 semiconductors to which it gave 1 to 4 eV, HSE06 missed the measured gap by 0.3 eV on average, and was up to about 1 eV too narrow in ionic ones.", "Coordinates of k are in the reciprocal axes of the conventional cell.", "The remaining notes are on the crystal's structure and ground state.", "The gap in r²SCAN+rVV10 is typically 20 to 30% too narrow, by our tests."], "values": {"refractive_index_at_long_wavelengths": 1.83, "electronic_permittivity": 3.34, "refractive_index_at_589_nm": 1.89, "refractive_index_at_589_nm_by_polarisation": {"along b": 1.7, "at 33° from a": 1.92, "at 29° from c": 2.05}, "birefringence_at_long_wavelengths": 0.308, "birefringence_at_589_nm": 0.355, "abbe_number": 15, "onset_of_direct_absorption_at_1_per_μm_eV": 3.66, "onset_above_band_gap_eV": 0.13, "onset_of_direct_absorption_at_10_per_μm_eV": 3.8, "direct_absorption_at_589_nm_per_μm": 0, "efficiency_of_an_ideal_solar_cell_0.5_μm_thick_by_direct_absorption_percent": 0.8}, "structure": {"cell": {"a": 8.299, "b": 7.274, "c": 10.585, "beta": 93.49}, "sites": [["N", "4g", 0.3508, 0.131, 0.1302], ["H", "4g", 0.0816, 0.2535, 0.5337], ["H", "4g", 0.1197, 0.1005, 0.6403], ["H", "4g", 0.2014, 0.071, 0.9725], ["H", "4g", 0.3559, 0.3565, 0.5916], ["H", "4g", 0.3853, 0.2082, 0.8222], ["Cd", "2e", 0, 0.5786, 0.25], ["C", "4g", 0.2555, 0.3874, 0.3465], ["C", "4g", 0.3155, 0.1327, 0.0033], ["C", "4g", 0.4042, 0.2921, 0.3996], ["C", "4g", 0.4191, 0.2116, 0.9226], ["C", "4g", 0.4377, 0.2908, 0.5297], ["C", "4g", 0.488, 0.2137, 0.1806], ["O", "4g", 0.0405, 0.1951, 0.6095], ["O", "4g", 0.1315, 0.388, 0.41], ["O", "4g", 0.253, 0.0512, 0.2042], ["O", "4g", 0.2604, 0.4717, 0.2428]], "relaxed_in": "r²SCAN+rVV10", "starting_structure": "a measured one from the Crystallography Open Database"}, "ground_state": {"method": "r²SCAN+rVV10", "program": "dft", "energy_above_hull_meV_per_atom": 294, "magnetic_order": "none"}, "notes_on_the_results": {"notes": ["Every transition is moved up by 0.84 eV, which makes the least direct gap 3.53 eV, as in HSE06. That is also its band gap.", "The transition across r²SCAN+rVV10's least direct gap, at the zone-boundary point k = (0.5, 0.5, 0), is forbidden or nearly so: its Kane energy 2|p|²/m is under 0.01 eV. The first transition at that point whose mean Kane energy is 1 eV or more lies 0.90 eV higher.", "Some polarisation reaches 1 per μm at 3.61 eV, and at 3.74 eV all of them do, a spread of 0.13 eV. The first polarisation lies at 30° from a and the last along c, 55° apart.", "Up to 11 eV, the mean ε₂, smoothed by 0.1 eV, has 5 peaks, of which the lowest in energy and the most prominent are 2.0 at 3.9 eV, 3.9 at 4.5 eV, 4.9 at 5.3 eV and 1.8 at 8.1 eV.", "The remaining notes are on the crystal's structure and ground state.", "Its volume ends 6% smaller than in the measured structure from which it began. The calculation leaves out thermal and zero-point expansion."]}, "run_times": {"this_property": ["HSE06 single point with band energies (66 atoms, 18 k-points, bands at 7 k-points): 40 s on 32 vCPUs (AMD EPYC).", "r²SCAN+rVV10 single point with independent-particle optics (66 atoms, 36 k-points, 18-point k-mesh for the optics, 293 bands, k·p interpolation between the k-points): 56 s on 16 vCPUs (AMD EPYC).", "r²SCAN+rVV10 single point with independent-particle optics (66 atoms, 36 k-points, 1 k-point for the optics, 92 empty bands): 34 s on 16 vCPUs (AMD EPYC).", "Together these used 45 vCPU-minutes."]}}